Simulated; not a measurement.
{"formula": "C4H12N14O2", "space_group": "P2_1/c", "property": "refractive index and optical absorption", "method": {"name": "r²SCAN+rVV10 by independent particles, moved to HSE06's gap, without excitons, local fields, phonons or spin–orbit coupling", "program": "dft", "known_error": "In our tests on three crystals of molecules or rare-gas atoms the refractive index was 6 to 9% too high, partly because their relaxed cells are denser than the measured ones."}, "notes": ["Local fields, which are strong in a molecule or a molecular ion, would lower the index most along its bonds, and can halve the birefringence, though they hardly changed a carbonate's.", "The onsets rest on HSE06's gap, which is too narrow in such crystals, and leave out excitons, which lower a real edge and so take back much of that error, or reverse it. In our two tests, that gap lay 0.3 and 0.4 eV above the measured edge of absorption.", "Coordinates of k are in the reciprocal axes of the conventional cell.", "The remaining notes are on the crystal's structure and ground state.", "In a crystal of molecules, the gap in r²SCAN+rVV10 was typically 35 to 45% narrower than by G₀W₀ in our tests."], "values": {"refractive_index_at_long_wavelengths": 1.75, "electronic_permittivity": 3.07, "refractive_index_at_589_nm": 1.79, "refractive_index_at_589_nm_by_polarisation": {"at 14° from a": 1.56, "along b": 1.88, "at 23° from c": 1.92}, "birefringence_at_long_wavelengths": 0.333, "birefringence_at_589_nm": 0.357, "abbe_number": 24, "onset_of_direct_absorption_at_1_per_μm_eV": 4.62, "onset_above_band_gap_eV": 0.18, "onset_of_direct_absorption_at_10_per_μm_eV": 4.62, "direct_absorption_at_589_nm_per_μm": 0, "efficiency_of_an_ideal_solar_cell_0.5_μm_thick_by_direct_absorption_percent": 0.0}, "structure": {"cell": {"a": 3.471, "b": 17.162, "c": 9.432, "beta": 98.93}, "sites": [["C", "4e", 0.0154, 0.0234, 0.4385], ["C", "4e", 0.4707, 0.168, 0.9202], ["H", "4e", 0.2226, 0.1709, 0.7111], ["H", "4e", 0.2335, 0.26, 0.803], ["H", "4e", 0.294, 0.6837, 0.3726], ["H", "4e", 0.2824, 0.5695, 0.4928], ["H", "4e", 0.4754, 0.7312, 0.963], ["H", "4e", 0.4402, 0.0593, 0.8326], ["O", "4e", 0.3804, 0.1306, 0.5514], ["N", "4e", 0.0288, 0.5679, 0.2748], ["N", "4e", 0.162, 0.121, 0.3085], ["N", "4e", 0.1236, 0.5077, 0.1988], ["N", "4e", 0.1941, 0.0939, 0.4433], ["N", "4e", 0.262, 0.2011, 0.8055], ["N", "4e", 0.3984, 0.7113, 0.4649], ["N", "4e", 0.4529, 0.5923, 0.5799]], "relaxed_in": "r²SCAN+rVV10", "starting_structure": "a measured one from the Crystallography Open Database"}, "ground_state": {"method": "r²SCAN+rVV10", "program": "dft", "energy_above_hull_meV_per_atom": 236, "magnetic_order": "none"}, "notes_on_the_results": {"notes": ["Every transition is moved up by 0.93 eV, which makes the least direct gap 4.62 eV, as in HSE06. The band gap in HSE06 is 4.44 eV, and without phonons nothing is absorbed between the two.", "The transition across r²SCAN+rVV10's least direct gap, at a point near k = (0.31, 0.08, −0.11), is weak: its Kane energy 2|p|²/m is 0.68 eV, as a mean over polarisations. Several states lie at each end, and the Kane energy is summed over those at one end. The first transition at that point whose mean Kane energy is 1 eV or more lies 1.11 eV higher. But absorption is strong just above that gap, so the transition across the least direct gap doesn't describe the edge.", "Some polarisation reaches 1 per μm at 4.62 eV, and at 5.25 eV all of them do, a spread of 0.63 eV.", "Up to 12 eV, the mean ε₂, smoothed, has 7 peaks, of which the lowest in energy and the most prominent are 2.4 at 5.3 eV, 3.8 at 6.3 eV, 1.8 at 6.9 eV and 3.5 at 7.6 eV.", "The remaining notes are on the crystal's structure and ground state.", "Its volume ends 5% smaller than in the measured structure from which it began. The calculation leaves out thermal and zero-point expansion."]}, "run_times": {"this_property": ["HSE06 single point with band energies (64 atoms, 10 k-points, bands at 3 k-points): 2.5 min on 16 vCPUs (AMD EPYC).", "r²SCAN+rVV10 single point with independent-particle optics, 2 runs (64 atoms, 28 k-points): 37 s (1 k-point for the optics, 93 empty bands) and 5.1 min (143 empty bands) on 16 vCPUs (AMD EPYC).", "Together these used 2.2 vCPU-hours."]}}